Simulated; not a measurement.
{"step": "SiH2Cl* → SiH2* + Cl*", "face": "Cu(111)", "about": "Part of a network of reactions for the thermal atomic layer deposition of Cu on itself. The slab was cut from the crystal at rev-vdW-DF2's lattice (a = 3.608 Å), and is 6.2 Å thick, with its lowest 50% of atoms held. In rev-vdW-DF2's tests of this slab with Cl, CO and an adatom, a finer k-mesh than the energies' moved an energy of adsorption by up to 0.02 eV (1.4%), a wider cell (where the site was the same) by 0.03 eV (2.2%), and more held layers by 0.04 eV (3.0%), where the percentages are of those energies' mean size.", "method": "Plane-wave PAW DFT in our DFT code. rev-vdW-DF2 made the structures and vibrations, from starts that learned potentials proposed, and r²SCAN+rVV10, optB88-vdW and RPBE are single points on those structures. optB88-vdW is close kin to rev-vdW-DF2, so their agreement shows little, and RPBE has no dispersion, so it binds large fragments too weakly. A star marks what is adsorbed. Each fragment is alone in its cell on a clean face, where a film that grows is crowded and rough. Energies are electronic, with no zero-point energy unless they say so. The slab is Cu64, with its lowest 32 atoms held, in a cell of 0.90 nm² by 22.5 Å, with a dipole correction. Its k-mesh is 2×2 shifted for structures and 4×4 shifted for energies, which are extrapolated from a Gaussian smearing of 0.2 eV. Each energy had a search for lower electronic states. rev-vdW-DF2's also tested for a magnet, and the other methods have spin only where it found one. Wavenumbers are with the slab held still, so by the reduced mass the stretch of a bond to one of its atoms is too low, by up to about half where that atom is much the lighter. Reactants and products are each at their lowest found, and apart, from runs that aren't among those timed here. Atoms count as bonded within 1.22 times the sum of their covalent radii plus 0.1 Å, and hollows of different stacking aren't told apart.", "search": "The learned potential PET-MAD began 18 scans and 40 guesses with the bonds half made, and refined the lowest, which it also tried at 24 other places. Another learned potential climbed from 32 copies of the lowest tops. DFT tried 3 of the lowest paths, and a lower one may exist. Moves between sites and conformers are taken to be faster than the step. One calculator jumped between all these structures, which is the likely cause of any warning on its trajectory's energy.", "known_errors": ["Against 15 barriers of small molecules on Ru, Rh, Ir and NiAl, derived from measurements (three are those of functionals that match molecular beams, one of them RPBE), the mean absolute error was 0.41 eV (46% of the mean size) in rev-vdW-DF2, 0.50 (55%) in r²SCAN+rVV10, 0.35 (39%) in optB88-vdW and 0.16 (18%) in RPBE. On average rev-vdW-DF2 put the 7 from the gas 0.56 eV (77%) too low, the 5 splittings on the surface 0.29 eV (31%) too low and the 3 recombinations 0.28 eV (22%) too high. In rev-vdW-DF2, 29 differences between them of over 0.2 eV (0.87 on average) were 58% off, and 86% had the right sign. So rev-vdW-DF2 missed our pass mark (0.2 eV and 25%, with differences under 50% off and 85% right in sign). RPBE met it. Trends between faces are barely tested. No measured case had a halogen, a precursor or a large ligand, or was on Mo or a silicide.", "A random 162 steps were searched again on PET-MAD alone, about three times as hard and from another seed. In rev-vdW-DF2 its top was over 0.1 eV lower (about 14% of a typical barrier) in 24, and that much higher in 11. Only 10 of the lower ones were converged saddles that lead to the products, and those were at most 0.5 eV lower.", "As a test of the program alone, VASP made r²SCAN+rVV10 single points on the same structures for 1099 steps of smaller fragments without spin. Its barriers differed from our DFT code's by a mean 0.004 eV (0.6% of their mean size), and by at most 0.03."], "outcome": "The top is a saddle that was converged on DFT's forces, with a negative curvature along its mode. DFT relaxations from its two sides gave the structures before and after it. Those could stop at 0.05 eV/Å, so either may be a shelf and no true minimum.", "top_above_the_reactants_eV": {"rev-vdW-DF2": 0.3, "r²SCAN+rVV10": 0.23, "optB88-vdW": 0.35, "RPBE": 0.51, "range": "0.28 eV, 81% of their mean size (0.12 eV without RPBE)"}, "reaction_energy_eV": {"rev-vdW-DF2": 0.03, "r²SCAN+rVV10": -0.17, "optB88-vdW": 0.08, "RPBE": 0.24, "range": "0.41 eV, 315% of their mean size (0.25 eV without RPBE)", "signs": "differ"}, "rates": {"about": "By transition-state theory, at kT/h over the highest in free energy of the top and the two sides, with no tunnelling, diffusion or count of equivalent paths. Where two fragments meet, a constant is per site, and is to be multiplied by both coverages. The adsorbate's atoms vibrate harmonically on a rigid slab, with imaginary modes and those under 50 cm⁻¹ raised to that, which understates the entropy of what is loosely bound.", "°C": [200, 300, 400], "forward": {"rev-vdW-DF2_zero_point_change_to_the_top_eV": -0.03, "rev-vdW-DF2_prefactor_over_the_top_at_300_°C_per_s": "2.1e+12", "log10_rate_constant_per_s": {"rev-vdW-DF2": [9.4, 9.9, 10.3], "r²SCAN+rVV10": [10.2, 10.6, 10.9], "optB88-vdW": [8.9, 9.5, 10.0], "RPBE": [7.2, 8.1, 8.7], "range": [3.0, 2.5, 2.2], "range_without_RPBE": [1.3, 1.1, 0.9]}}, "backward": {"rev-vdW-DF2_zero_point_change_to_the_top_eV": 0.0, "rev-vdW-DF2_prefactor_over_the_top_at_300_°C_per_s": "5.3e+12", "log10_rate_constant_per_s": {"rev-vdW-DF2": [9.8, 10.3, 10.7], "r²SCAN+rVV10": [8.4, 9.2, 9.7], "optB88-vdW": [9.9, 10.4, 10.7], "RPBE": [9.8, 10.3, 10.7], "range": [1.5, 1.2, 1.0], "range_without_RPBE": [1.5, 1.2, 1.0]}}}, "in_rev-vdW-DF2": {"apart": {"SiH2Cl*": "Si to 3 Cu; H to 1 Cu", "Cl*": "Cl to 3 Cu", "SiH2*": "Si to 3 Cu; H to 1 Cu"}, "along_the_path": {"before": {"eV_against_the_top_on_the_structures_mesh": -0.33, "parting_Si1–Cl4_Å": 2.14, "bonded": "Si to 3 Cu; H to 1 Cu"}, "top": {"eV_against_the_top_on_the_structures_mesh": 0.0, "parting_Si1–Cl4_Å": 2.76, "bonded": "Si to 3 Cu; H to 1 Cu; Cl to 3 Cu"}, "after": {"eV_against_the_top_on_the_structures_mesh": -0.28, "parting_Si1–Cl4_Å": 4.11, "bonded": "Si to 3 Cu; H to 1 Cu; Cl to 3 Cu"}}, "at_the_top": {"bonds_to_the_slab_Å": {"Si1–Cu(s)": [2.27, 2.36, 2.38], "H3–Cu(s)": [1.76], "Cl4–Cu(s)": [2.48, 2.51, 2.61]}, "own_bonds_Å": {"Si1–H2": 1.5, "Si1–H3": 1.59}, "bader_charge_e": -0.28, "bader_charges_e": {"Si1": 1.42, "H2": -0.6, "H3": -0.57, "Cl4": -0.53}, "work_function_eV": {"clean": 5.02, "with_it": 4.87}, "d_band_centre_of_the_bonded_atoms_when_clean_eV": -2.44, "largest_move_of_a_slab_atom_Å": 0.11, "wavenumbers_cm-1": "81i 62 104 157 185 287 426 456 550 1059 1625 2120", "structure_Å": "Si1 0.00 0.00 1.78; H2 -0.20 -0.24 3.25; H3 1.26 0.96 1.80; Cl4 -1.30 2.43 2.06; Cu(s) -0.08 -1.42 0.01; Cu(s) -1.38 0.79 0.02; Cu(s) 1.32 0.89 0.04; Cu(s) -2.64 3.07 0.04; Cu(s) -0.04 3.11 0.03"}}, "run_times": ["a search for a fragment's poses with the learned potential PET-MAD (68 atoms): 97 s on 16 vCPUs (AMD EPYC).", "a search for a step's saddles with the learned potential PET-MAD (68 atoms): 962 s on 16 vCPUs (Intel Xeon).", "rev-vdW-DF2 search for a saddle and its ends in our DFT code, with the learned potential PET-MAD choosing the steps (68 atoms): 555 s on 16 vCPUs (AMD EPYC).", "rev-vdW-DF2 relaxation of a slab in our DFT code (64 atoms): 33 s on 16 vCPUs (AMD EPYC).", "rev-vdW-DF2 single point on a slab in our DFT code, with a search for lower electronic states, 3 runs (64 to 68 atoms): 61 to 1,062 s each on 16 vCPUs (AMD EPYC, Intel Xeon).", "r²SCAN+rVV10 single point on a slab in our DFT code, with a search for lower electronic states, 2 runs (64 to 68 atoms): 156 to 263 s each on 16 vCPUs (AMD EPYC, Intel Xeon).", "optB88-vdW single point on a slab in our DFT code, with a search for lower electronic states, 2 runs (64 to 68 atoms): 51 to 122 s each on 16 vCPUs (AMD EPYC, Intel Xeon).", "RPBE single point on a slab in our DFT code, with a search for lower electronic states, 2 runs (64 to 68 atoms): 42 to 123 s each on 16 vCPUs (AMD EPYC, Intel Xeon).", "searches for saddles and their ends with a learned potential, and not DFT (68 atoms): 14 s on one shared H100.", "rev-vdW-DF2 force constants of an adsorbate by finite differences in our DFT code (68 atoms): 290 s on 16 vCPUs (AMD EPYC)."]}